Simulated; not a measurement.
{"formula": "C6H22Cl7N4Rh", "space_group": "C2/c", "property": "spin–orbit splittings at the band edges", "method": {"name": "r²SCAN with spin–orbit coupling", "program": "dft", "known_error": "In our tests on 11 semiconductors with no atom heavier than tellurium, r²SCAN's split-off energies were typically 5% under the measured ones (in Carrier and Wei, arXiv:cond-mat/0403409), while its gaps are usually too narrow, and its spin splittings have had only one test against measurement (Sakano et al., arXiv:1205.3005)."}, "notes": ["The bands, and so the gap, were made self-consistent with spin–orbit coupling, with no atom moved.", "The crystal has an inversion, which with time reversal keeps every level twofold, so no band's spins are split.", "Coordinates of k are in the reciprocal axes of the conventional cell.", "The remaining notes are on the crystal's structure and ground state.", "In a crystal of molecules, the gap in r²SCAN+rVV10 was typically 35 to 45% narrower than by G₀W₀ in our tests."], "caution": "Some of these results are doubtful; see the notes after them.", "structure": {"cell": {"a": 16.648, "b": 8.762, "c": 12.192, "beta": 108.88}, "sites": [["N", "8f", 0.0831, 0.1449, 0.5012], ["N", "8f", 0.138, 0.4972, 0.6853], ["H", "8f", 0.0296, 0.1464, 0.9553], ["H", "8f", 0.0328, 0.4052, 0.5592], ["H", "8f", 0.0519, 0.0207, 0.6288], ["H", "8f", 0.0528, 0.2021, 0.4236], ["H", "8f", 0.0625, 0.3117, 0.6952], ["H", "8f", 0.1026, 0.4316, 0.2197], ["H", "8f", 0.1215, 0.0648, 0.4788], ["H", "8f", 0.1556, 0.4422, 0.1243], ["H", "8f", 0.1802, 0.1831, 0.6583], ["H", "8f", 0.1777, 0.3119, 0.5436], ["H", "8f", 0.1922, 0.4634, 0.7509], ["Rh", "4c", 0.25, 0.25, 0], ["C", "8f", 0.0192, 0.0644, 0.5419], ["C", "8f", 0.0865, 0.3633, 0.6306], ["C", "8f", 0.1394, 0.2517, 0.5874], ["Cl", "4e", 0, 0.2902, 0.25], ["Cl", "8f", 0.1289, 0.4054, 0.9305], ["Cl", "8f", 0.1789, 0.0561, 0.871], ["Cl", "8f", 0.1954, 0.1523, 0.141]], "relaxed_in": "r²SCAN+rVV10", "starting_structure": "a measured one from the Crystallography Open Database"}, "values": {"r²SCAN_gap_without_the_coupling_eV": 2.23, "r²SCAN_gap_with_the_coupling_eV": 2.15, "valence_top_at": "zone-boundary point k = (0.5, 0.5, −0.5)", "conduction_bottom_at": "zone-boundary point k = (1, 0, 0)", "valence_spin_splitting_meV": 0, "valence_spin_splitting_coefficient_α_eV_Å": 0, "conduction_spin_splitting_meV": 0, "conduction_spin_splitting_coefficient_α_eV_Å": 0}, "ground_state": {"method": "r²SCAN+rVV10", "program": "dft", "energy_above_hull_meV_per_atom": 85, "magnetic_order": "none"}, "notes_on_the_results": {"notes": ["Without the coupling, the valence edge at Γ has three levels within 52 meV. With it, the second pair of levels there lies 55 meV lower than the first, and the third 177 meV lower. The closest fit to one threefold level has a split-off energy of 145 meV. That doesn't count as a value, since without the coupling another level lies only 57 meV beyond them, and may be among those pairs.", "Without the coupling, the conduction edge isn't a threefold level that lies clear of the other bands, so it gets no split-off energy."]}, "run_times": {"this_property": ["r²SCAN single point, 2 runs (80 atoms): 13 s (15 k-points) and 14 s (60 k-points) on 16 vCPUs.", "r²SCAN single point with band energies, 2 runs (80 atoms, 15 k-points): 59 s (bands at 51 k-points) and 98 s (bands at 34 k-points) on 16 vCPUs (Intel Xeon).", "r²SCAN+SOC single point with band energies (80 atoms, 15 k-points, with a search for the band edges over many further k-points): 67 s on 16 vCPUs (Intel Xeon).", "Together these used 67 vCPU-minutes."]}}